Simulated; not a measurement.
{"series": "The ions of RuCp₂₋ₙMeₙ, in the gas", "what_changes": "the number of Cp ligands that Me replaces, n", "about": "These values are gathered from the members' own records, and the series may have further members that aren't given here. A pair of members is compared in the methods that have both. The methods disagree on it if two put it in opposite orders, each by more than any stated margin, and it's otherwise too close to tell if one is within that margin. Signs are counted likewise. A percentage is null where the mean size is within the margin. Agreement between methods doesn't show that they're right.", "quantities": [{"quantity": "the vertical ionisation energy, in eV", "methods_and_checks": ["Single points in PySCF, in a triple-zeta basis with diffuse functions (quadruple zeta for CCSD(T)), on ωB97X-D3(BJ) structures, with a shared spin–orbit shift and, unless the value is vertical, zero-point energy. A member may never have been made. The check that follows covers only the members that are marked as within it. On 24 measured vertical ionisation energies of transition metals' compounds (d⁰ and d¹⁰ halides and oxides, metallocenes and two carbonyls), ωB97M-V is off by a mean of 0.22 eV (2.3%), which passes the limit of 5% that was set beforehand, as do its trends."], "members": [{"member": "RuCp2", "note": "It's within the check.", "ωB97M-V": 7.31, "PBE0-D3(BJ)": 7.28, "r²SCAN-D4": 7.34, "B2GP-PLYP-D3(BJ)": 7.46}, {"member": "RuCpMe", "ωB97M-V": 7.18, "PBE0-D3(BJ)": 7.09, "r²SCAN-D4": 7.03, "B2GP-PLYP-D3(BJ)": 7.23, "CCSD(T)": 7.3}, {"member": "RuMe2", "note": "In r²SCAN-D4, RuMe2⁺ at the neutral's structure slid away from the electronic state that it started in.", "ωB97M-V": 7.49, "PBE0-D3(BJ)": 7.39, "r²SCAN-D4": 7.32, "B2GP-PLYP-D3(BJ)": 7.45, "CCSD(T)": 7.43}], "agreement": {"margin": 0.05, "all methods": {"on_each_member's_sign": {"agree": 3, "disagree": 0}, "on_each_pair's_order": {"agree": 2, "disagree": 0, "too_close_to_tell": 1}}, "PBE0-D3(BJ) against ωB97M-V": {"on_each_member's_sign": {"agree": 3, "disagree": 0}, "on_each_pair's_order": {"agree": 3, "disagree": 0}, "mean_difference": -0.0733, "mean_absolute_difference_as_percent_of_the_mean_size": 1.0, "mean_absolute_difference_in_changes_between_members_as_percent_of_their_mean_size": 22.6}, "r²SCAN-D4 against ωB97M-V": {"on_each_member's_sign": {"agree": 3, "disagree": 0}, "on_each_pair's_order": {"agree": 2, "disagree": 0, "too_close_to_tell": 1}, "mean_difference": -0.0967, "mean_absolute_difference_as_percent_of_the_mean_size": 1.6, "mean_absolute_difference_in_changes_between_members_as_percent_of_their_mean_size": 64.5}, "B2GP-PLYP-D3(BJ) against ωB97M-V": {"on_each_member's_sign": {"agree": 3, "disagree": 0}, "on_each_pair's_order": {"agree": 2, "disagree": 0, "too_close_to_tell": 1}, "mean_difference": 0.0533, "mean_absolute_difference_as_percent_of_the_mean_size": 1.1, "mean_absolute_difference_in_changes_between_members_as_percent_of_their_mean_size": 61.3}, "CCSD(T) against ωB97M-V": {"on_each_member's_sign": {"agree": 2, "disagree": 0}, "on_each_pair's_order": {"agree": 1, "disagree": 0}, "mean_difference": 0.03, "mean_absolute_difference_as_percent_of_the_mean_size": 1.2, "mean_absolute_difference_in_changes_between_members_as_percent_of_their_mean_size": 58.1}}}, {"quantity": "the adiabatic ionisation energy, in eV", "methods_and_checks": ["Single points in PySCF, in a triple-zeta basis with diffuse functions (quadruple zeta for CCSD(T)), on ωB97X-D3(BJ) structures, with a shared spin–orbit shift and, unless the value is vertical, zero-point energy. A member may never have been made. Each ion has the lowest form that any start reached. Other isomers weren't searched for, and may lie lower. The check that follows covers only the members that are marked as within it. On 23 measured adiabatic ionisation energies of transition metals' compounds (small oxides, carbonyls, Cp compounds and three monofluorides), ωB97M-V is off by a mean of 0.22 eV (2.9%), which passes the limit of 5% that was set beforehand, as do its trends."], "members": [{"member": "RuCp2", "ωB97M-V": 7.14, "PBE0-D3(BJ)": 7.13, "r²SCAN-D4": 7.13, "B2GP-PLYP-D3(BJ)": 7.29}, {"member": "RuCpMe", "ωB97M-V": 6.9, "PBE0-D3(BJ)": 6.83, "r²SCAN-D4": 6.75, "B2GP-PLYP-D3(BJ)": 6.94, "CCSD(T)": 7.01}, {"member": "RuMe2", "ωB97M-V": 7.39, "PBE0-D3(BJ)": 7.26, "r²SCAN-D4": 7.19, "B2GP-PLYP-D3(BJ)": 7.31, "CCSD(T)": 7.31}], "agreement": {"margin": 0.05, "all methods": {"on_each_member's_sign": {"agree": 3, "disagree": 0}, "on_each_pair's_order": {"agree": 2, "disagree": 0, "too_close_to_tell": 1}}, "PBE0-D3(BJ) against ωB97M-V": {"on_each_member's_sign": {"agree": 3, "disagree": 0}, "on_each_pair's_order": {"agree": 3, "disagree": 0}, "mean_difference": -0.07, "mean_absolute_difference_as_percent_of_the_mean_size": 1.0, "mean_absolute_difference_in_changes_between_members_as_percent_of_their_mean_size": 24.5}, "r²SCAN-D4 against ωB97M-V": {"on_each_member's_sign": {"agree": 3, "disagree": 0}, "on_each_pair's_order": {"agree": 3, "disagree": 0}, "mean_difference": -0.12, "mean_absolute_difference_as_percent_of_the_mean_size": 1.7, "mean_absolute_difference_in_changes_between_members_as_percent_of_their_mean_size": 38.8}, "B2GP-PLYP-D3(BJ) against ωB97M-V": {"on_each_member's_sign": {"agree": 3, "disagree": 0}, "on_each_pair's_order": {"agree": 2, "disagree": 0, "too_close_to_tell": 1}, "mean_difference": 0.0367, "mean_absolute_difference_as_percent_of_the_mean_size": 1.3, "mean_absolute_difference_in_changes_between_members_as_percent_of_their_mean_size": 46.9}, "CCSD(T) against ωB97M-V": {"on_each_member's_sign": {"agree": 2, "disagree": 0}, "on_each_pair's_order": {"agree": 1, "disagree": 0}, "mean_difference": 0.015, "mean_absolute_difference_as_percent_of_the_mean_size": 1.3, "mean_absolute_difference_in_changes_between_members_as_percent_of_their_mean_size": 38.8}}}, {"quantity": "the adiabatic electron affinity, in eV", "methods_and_checks": ["Single points in PySCF, in a triple-zeta basis with diffuse functions (quadruple zeta for CCSD(T)), on ωB97X-D3(BJ) structures, with a shared spin–orbit shift and, unless the value is vertical, zero-point energy. A member may never have been made. Each ion has the lowest form that any start reached. Other isomers weren't searched for, and may lie lower. The check that follows covers only the members that are marked as within it. On 36 measured adiabatic electron affinities of transition metals' compounds (mostly oxides and carbonyls, with only two halides), ωB97M-V is off by a mean of 0.20 eV (9.8%), which passes the limit of 12% that was set beforehand, as do its trends."], "members": [{"member": "RuCp2", "note": "No form of RuCp2⁻ was found that holds its electron and lies less than 1 eV above RuCp2, in ωB97X-D3(BJ) and without zero-point energy."}, {"member": "RuCpMe", "note": "The quartet of RuCpMe⁻ lies too close to its doublet to be sure of its spin. In the reference determinant of B2GP-PLYP-D3(BJ), RuCpMe⁻ is a mixture of spins (⟨S²⟩ is 0.97, against 0.75 for a pure doublet), which makes B2GP-PLYP-D3(BJ) less sure. Its own record has more doubts."}, {"member": "RuMe2", "note": "The methods disagree on the spin of RuMe2⁻: the doublet is lower in r²SCAN-D4, by up to 0.07 eV. The relaxed RuMe2⁻ is taken as the quartet in every method.", "ωB97M-V": 1.04, "PBE0-D3(BJ)": 0.81, "r²SCAN-D4": 0.74, "B2GP-PLYP-D3(BJ)": 0.97, "CCSD(T)": 1.14}]}, {"quantity": "the peak of the total cross section for ionisation by electrons, in Å²", "methods_and_checks": ["The binary-encounter-Bethe (BEB) model, on PySCF's Hartree–Fock orbitals with its threshold moved to DFT's ionisation energy, or on G₀W₀'s levels from ωB97X-D3(BJ). Both have core potentials beyond Ne. On 1 measured peak cross section of a transition metal's compound, BEB on Hartree–Fock's levels is off by 0.30 Å² (2.0%), but that is too few to judge."], "members": [{"member": "RuCp2", "BEB on Hartree–Fock's levels": 28.2, "BEB on G₀W₀'s levels": 32.2}, {"member": "RuCpMe", "BEB on Hartree–Fock's levels": 20.0, "BEB on G₀W₀'s levels": 23.6}, {"member": "RuMe2", "BEB on Hartree–Fock's levels": 12.9, "BEB on G₀W₀'s levels": 14.9}], "agreement": {"BEB on G₀W₀'s levels against BEB on Hartree–Fock's levels": {"on_each_member's_sign": {"agree": 3, "disagree": 0}, "on_each_pair's_order": {"agree": 3, "disagree": 0}, "mean_difference": 3.2, "mean_absolute_difference_as_percent_of_the_mean_size": 15.7, "mean_absolute_difference_in_changes_between_members_as_percent_of_their_mean_size": 13.1}}}, {"quantity": "the mean static electronic polarisability, in Å³", "methods_and_checks": ["ωB97M-V without its VV10 term, in PySCF, with all electrons in x2c-TZVPPall and diffuse functions. The polarisability is the electronic part alone, from the dipole in small static fields. The check that follows covers only the members that are marked as within it. On 16 measured polarisabilities (of hydrides, halides, three metallocenes and OsO4), ωB97M-V is off by a mean of 0.31 Å³ (3.6%), which passes the limit of 6% that was set beforehand, as do its trends."], "members": [{"member": "RuCp2", "note": "It's within the check.", "ωB97M-V": 19.5}, {"member": "RuCpMe", "ωB97M-V": 15.0}, {"member": "RuMe2", "ωB97M-V": 10.8}]}]}